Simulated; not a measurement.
{"formula": "TiSnSe4", "space_group": "C2/m", "property": "one free layer's structure and bands, and the energy to peel it off the crystal", "method": {"name": "r²SCAN+rVV10", "program": "dft", "known_error": "In our tests its exfoliation energies lay within the wide scatter of measurements for three crystals and 35% under the one measurement for a fourth, and of gapless layers only graphene has been compared, whose work function it put 0.3 eV too low."}, "notes": ["The layer's values leave out spin–orbit coupling.", "The shortest contact between the crystal's layers is Se–Se.", "The layer was relaxed with about 14 Å of vacuum between its images, keeping its symmetry, and wasn't tested for distortions or unstable vibrations. Its cell is converged to about 0.3% by its stress, with any steps made between relaxations in fixed cells.", "The space group and the ground state are the bulk crystal's, as are the sizes of the errors in the later notes, though their warnings about the method hold for the layer too."], "caution": "Some of these results are doubtful; see the notes after them.", "values": {"exfoliation_energy_meV_per_Å2": 18.0, "exfoliation_energy_meV_per_atom": 73, "layer_band_gap_eV": 0.0, "layer_states_at_fermi_level_per_eV_per_atom": 0.21, "layer_band_overlap_eV": 0.49, "layer_work_function_eV": 6.0, "layer_magnetic_order": "none", "layer_thickness_between_outermost_nuclei_Å": 3.11, "layer_strain_when_freed_percent": {"least": -1.2, "greatest": -0.2}, "layer_spacing_in_the_crystal_Å": 6.05, "shortest_contact_between_layers_Å": 3.59}, "structure": {"free_layer": {"layer_group_in_its_standard_setting": "p2/m11", "cell": {"a": 3.643, "b": 6.541, "gamma": 90.0}, "columns": ["element", "x", "y", "height_Å"], "atoms": [["Ti", 0.0, 0.0, 0.0], ["Sn", 0.5, 0.5, 0.0], ["Se", 0.0, 0.683, -1.556], ["Se", 0.5, 0.1536, -1.523], ["Se", 0.5, 0.8464, 1.523], ["Se", 0.0, 0.317, 1.556]], "relaxed_in": "r²SCAN+rVV10"}, "bulk_crystal": {"cell": {"a": 13.681, "b": 3.685, "c": 6.552, "beta": 117.75}, "sites": [["Ti", "2a", 0, 0, 0], ["Sn", "2d", 0, 0.5, 0.5], ["Se", "4i", 0.1273, 0, 0.443], ["Se", "4i", 0.3755, 0, 0.0309]], "relaxed_in": "r²SCAN+rVV10", "starting_structure": "a calculated one from the Alexandria database"}}, "ground_state": {"method": "r²SCAN+rVV10", "program": "dft", "energy_above_hull_meV_per_atom": 66, "magnetic_order": "none"}, "notes_on_the_results": {"notes": ["The layer's bands overlap only slightly, and the method makes gaps too narrow, so the real layer may have one."]}, "run_times": {"this_property": ["r²SCAN+rVV10 single point, 11 runs (6 atoms): from 15 s (135 k-points, spin-polarised, cell with vacuum) to 30 s (1,485 k-points) on 16 vCPUs (AMD EPYC), summing to 4.4 min.", "r²SCAN+rVV10 single point, 2 runs (6 atoms, 135 k-points, cell with vacuum): 17 to 23 s each on 4 vCPUs (AMD EPYC).", "r²SCAN+rVV10 relaxation in a fixed cell, 4 runs (6 atoms, 135 k-points, cell with vacuum): from 12 s (4 steps) to 15 s (5 steps) on 16 vCPUs (AMD EPYC), summing to 56 s.", "r²SCAN+rVV10 single point with band energies, 2 runs (6 atoms, 135 k-points, cell with vacuum): 12 s (bands at 39 k-points) and 14 s (bands at 161 k-points) on 16 vCPUs (AMD EPYC).", "Together these used 95 vCPU-minutes."]}}